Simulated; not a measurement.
{"formula": "Mo12CoSi3", "space_group": "Pmmm", "property": "electric field gradients and quadrupole couplings", "method": {"name": "r²SCAN", "program": "dft", "known_error": "In our tests on 74 crystals, none a known magnet or with a U, 83 quadrupole couplings lay typically 10% from the measured ones, but small ones can be far off, and in four salts with nearly degenerate d orbitals Fe's Mössbauer splittings were mostly 1.6 to 3 times too large."}, "notes": ["The gradients are for atoms at rest. Vzz is the tensor's principal value of largest size. A coupling is the size of eQVzz/h, for the isotope's tabulated quadrupole moment Q (Stone, IAEA, INDC(NDS)-0833, 2021). A site's number counts its element's sites in the structure's order.", "The gradients are those of the magnetic state, whose order, uneven filling of the orbitals or slight distortion can give a site a gradient or an asymmetry that the structure's symmetry forbids. Where it makes a site's atoms differ, the largest is given. An NQR line leaves out the hyperfine field of that order, which would split it.", "The remaining notes are on the crystal's structure and ground state.", "r²SCAN puts the magnetic metals Cr, Fe and Co too low in energy beside many of their compounds, so one that has been made can seem unstable, most of all where that element is among its competing phases.", "r²SCAN can give a metal moments that are too large, or that the real one lacks, and can choose the wrong order."], "caution": "Some of these results are doubtful; see the notes after them.", "values": {"sites": {"Mo1": {"Vzz_1e21_V_per_m2": 6.49, "asymmetry": 0.87, "isotope": "95Mo", "quadrupole_coupling_size_MHz": 3.45, "highest_NQR_line_MHz": 0.932}, "Mo2": {"Vzz_1e21_V_per_m2": 5.12, "asymmetry": 0.04, "isotope": "95Mo", "quadrupole_coupling_size_MHz": 2.72, "highest_NQR_line_MHz": 0.817}, "Mo3": {"Vzz_1e21_V_per_m2": 6.81, "asymmetry": 0.79, "isotope": "95Mo", "quadrupole_coupling_size_MHz": 3.62, "highest_NQR_line_MHz": 0.991}, "Mo4": {"Vzz_1e21_V_per_m2": 5.32, "asymmetry": 0.11, "isotope": "95Mo", "quadrupole_coupling_size_MHz": 2.83, "highest_NQR_line_MHz": 0.847}, "Mo5": {"Vzz_1e21_V_per_m2": 6.54, "asymmetry": 0.46, "isotope": "95Mo", "quadrupole_coupling_size_MHz": 3.48, "highest_NQR_line_MHz": 1.0}, "Co": {"Vzz_1e21_V_per_m2": -3.07, "asymmetry": 0.75, "Vzz_axis": "along b", "isotope": "59Co", "quadrupole_coupling_size_MHz": 31.1, "highest_NQR_line_MHz": 6.28}, "Si1": {"Vzz_1e21_V_per_m2": -0.17, "asymmetry": 0.08}, "Si2": {"Vzz_1e21_V_per_m2": 0.13, "asymmetry": 0.29}}}, "structure": {"cell": {"a": 4.892, "b": 4.875, "c": 9.761}, "sites": [["Mo", "2i", 0.248, 0, 0], ["Mo", "2j", 0.2511, 0, 0.5], ["Mo", "2r", 0, 0.5, 0.1259], ["Mo", "2r", 0, 0.5, 0.3751], ["Mo", "4v", 0.5, 0.2485, 0.2484], ["Co", "1f", 0.5, 0.5, 0], ["Si", "1h", 0.5, 0.5, 0.5], ["Si", "2q", 0, 0, 0.2494]], "relaxed_in": "r²SCAN", "starting_structure": "a calculated one, made by putting other elements into a structure from the Materials Project or the Crystallography Open Database and relaxing it with the learned potential PET-OMat"}, "ground_state": {"method": "r²SCAN", "program": "dft", "energy_above_hull_meV_per_atom": 25, "magnetic_order": "antiferromagnetic"}, "notes_on_the_results": {"notes": ["At Co, a coarser mesh of k-points changes the gradient by 6%.", "By Löwdin's projections, Co's d orbitals hold 7.64 electrons, and dxy + dx²−y² − (dxz + dyz)/2 − dz² is −0.11, with z along the axis of Vzz. These counts move charge from anions to cations, so they compare only between sites with like neighbours, and to about 0.03 electron. A positive imbalance makes Vzz more positive, but uneven p orbitals, which aren't counted, often outweigh it.", "At Mo1, Mo2, Mo3, Mo4, Mo5, Si1 and Si2, a coarser mesh of k-points may change the gradient by up to a quarter, or by 0.04 × 10²¹ V/m² where it is small.", "Where the asymmetry is near 1, Vzz's sign and axis say little."]}, "run_times": {"this_property": ["r²SCAN single point with electric field gradients, 2 runs (32 atoms, spin-polarised): 67 s (147 k-points) and 1.8 min (243 k-points) on 16 vCPUs (AMD EPYC).", "r²SCAN single point (32 atoms, 192 k-points, spin-polarised): 1.7 min on 16 vCPUs (AMD EPYC).", "Together these used 73 vCPU-minutes."]}}